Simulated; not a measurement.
{"title": "P₂(g) → P₂*, on H-covered InP(001)-2×2", "sort": "adsorption of a growth species", "process": "epitaxy on InP from the vapour, or its doping, pretreatment or contamination", "equation": "P₂(g) → P₂*", "surface": "H-covered InP(001)-2×2: rows of P dimers. One atom of each dimer bears H. In the equation, * marks a group on the surface.", "molecules": ["diphosphorus"], "series": [{"series": "adsorption of a growth species, as the reaction changes (crystal: InP; face: (001)-2×2; cover: H)", "what_changes": "the reaction", "here": "P₂(g) → P₂*"}, {"series": "adsorption of a growth species, as the crystal changes (reaction: P₂(g) → P₂*; face: (001)-2×2; cover: H)", "what_changes": "the crystal", "here": "InP"}], "method": {"slab": "The slab has 7 atomic layers, and was built at the bulk's r²SCAN+rVV10 lattice constants. Its lowest two layers are held, as is the underside's ending of H on three dangling bonds in four. The top's reconstruction and cover were chosen, and weren't tested against others. For this record DFT relaxed all but the 28 held atoms of the slab's 72 (In₂₄P₃₂H₁₆), in a periodic cell of 11.77 by 11.77 Å at 90° (1.39 nm²) that is 25 Å high. Any DFT that went into making the slab beforehand, as for its lattice constants, was done in our DFT code, another plane-wave PAW code.", "dft": "Plane-wave PAW DFT in VASP 6.6.1, with a cutoff of 500 eV, a 2×2 mesh of k-points shifted from Γ by 0.5 and 0.5 of a step, Gaussian smearing of 0.02 eV and a dipole correction. Each gas is one molecule in a box, at the same cutoff. The PAW datasets are VASP's H_GW, In_d and P_h, whose projectors are applied in real space on slabs. Structures were converged on r²SCAN+rVV10's own forces, to 0.03 eV/Å unless a doubt says otherwise, by our optimiser, in which a learned potential only chooses the next point. Each energy is then a single point from a fresh start, with its total moment held at a whole number. Where a closed shell on a slab had orbitals that polarise easily, or a narrow gap, a start with opposed moments was tried too, and a triplet if that won, if the gap was narrow or, in r²SCAN+rVV10, if one atom had filled and empty levels close together. A molecule with a small gap was tried at other total moments. Other methods began from r²SCAN+rVV10's moments, and on a slab kept an open shell's total. The lowest state is given, and that search can miss a lower one. The values in HSE06-D3(BJ), rev-vdW-DF2 and RPBE are such single points on r²SCAN+rVV10's structures, and not those methods' own minima or saddles. RPBE has no dispersion term, so can put a state that dispersion binds, as it does a large adsorbed molecule, far too high. Short launches in RPBE start each run, seed its spins, and print the charges of r²SCAN+rVV10's orbitals, which they then hold still. Their energies and forces, of which VASP can warn, aren't used.", "search": "Where a state's sites or forms were searched, that was done with the potential PET-MAD (PET-MAD-S 1.6, learned from r²SCAN without spin), with D3(BJ) added. DFT relaxed the lowest few, and its lowest is given, passing over any that were seen to have split or swapped atoms. A lower form may exist. Further starts, with the molecule across two opened dimers, were built by rule."}, "known_errors": ["This sort of step hasn't been checked against measurements. Where 17 of our saddles' energies from the gas were set against experiments, mostly for small molecules on silicon and metals, r²SCAN+rVV10 was off by 0.38 eV on average (70% of their mean size), and too low in 16. On the same structures the error was 0.30 eV (55%) in rev-vdW-DF2, 0.28 eV (51%) in RPBE. These checks, and any counts of repeated searches, are from calculations in our DFT code, another code. On our DFT code's structures for 81 cases, VASP's barriers and energies differed from that code's by a mean 0.016 eV in r²SCAN+rVV10 (1.4% of their mean size), by 0.009 eV or less in HSE06-D3(BJ) and RPBE (under 1%), and by 0.031 eV in rev-vdW-DF2 (3%). In the 38 quickest of 64 cases that were repeated whole, r²SCAN+rVV10's values differed by a median 0.013 eV (1%). But three of those searches ended with another path or site, and had values up to fourfold, or 1.5 eV, apart.", "In our DFT code, a finer k-mesh moved barriers and reaction energies by under 0.01 eV on average (under 1%), and by 0.17 eV at most.", "Energies are electronic ones, extrapolated to no smearing, with no zero-point, thermal or entropy terms and no spin–orbit coupling. They hold for this slab and coverage, and the slab's size wasn't varied for this case."], "doubts": ["Some of these results are doubtful; see the notes after them."], "values": [{"quantity": "adsorption energy", "definition": "The energy with the molecule in the lowest place that was found, less that of the surface and the molecule apart, so it's negative where it binds. No path from the gas was calculated. Forms in which it takes a covering atom from the surface, which can lie lower, were passed over.", "eV": {"r²SCAN+rVV10": -2.01, "HSE06-D3(BJ)": -2.23, "rev-vdW-DF2": -1.89, "RPBE": -1.28}, "agreement": "The slab's 3 methods with dispersion agree on the sign, and span 0.34 eV, or 17% of r²SCAN+rVV10's value. RPBE, without dispersion, has the same sign as r²SCAN+rVV10."}], "notes": ["HSE06-D3(BJ)'s exact exchange is on VASP's coarser grid (PRECFOCK = Fast). "], "states": {"about": "All of these are r²SCAN+rVV10's, unless a key names another method. An atom's number is its place in the cell, and a bonded neighbour is any atom within about 1.3 times the sum of the covalent radii, which at a saddle can be a mere contact. A slab's gap and edges are those of the whole thin slab at its k-points, surface states and underside included, so they aren't the material's own. Those points omit Γ, so they can overstate even the slab's gap, and serve only to compare states. Where a molecule has no bound empty level, its LUMO is a state of its box. The dipole is the whole cell's, and is positive where its positive end is on top. Bader's charges are left out where their basins were doubtful, and on a slab with covalent bonds between like atoms, where their signs can mislead. Hirshfeld's are on another scale, and are usually several times smaller. ", "each": [{"state": "the surface", "formula": "In₂₄P₃₂H₁₆", "forms_relaxed_by_dft": 1, "gap_eV": {"r²SCAN+rVV10": 1.46, "HSE06-D3(BJ)": 1.9}, "band_edges_from_the_vacuum_eV": {"r²SCAN+rVV10": {"highest_filled": -5.05, "lowest_empty": -3.59}, "HSE06-D3(BJ)": {"highest_filled": -5.3, "lowest_empty": -3.4}}, "dipole_e_Å": -0.2}, {"state": "P₂ in the gas", "formula": "P₂", "bonded_neighbours_Å": {"P1": "P2 1.89", "P2": "P1 1.89"}, "hirshfeld_charges_e": {"P1": 0.0, "P2": 0.0}, "homo_lumo_gap_eV": {"r²SCAN+rVV10": 4.05, "HSE06-D3(BJ)": 4.72}}, {"state": "P₂ on the surface", "formula": "In₂₄P₃₄H₁₆", "forms_relaxed_by_dft": 9, "bonded_neighbours_Å": {"P73": "P1 2.21, P3 2.22, P74 2.46", "P74": "P5 2.21, P4 2.22, P73 2.46"}, "hirshfeld_charges_e": {"P73": 0.01, "P74": 0.01}, "gap_eV": {"r²SCAN+rVV10": 1.51, "HSE06-D3(BJ)": 1.98}, "band_edges_from_the_vacuum_eV": {"r²SCAN+rVV10": {"highest_filled": -5.33, "lowest_empty": -3.82}, "HSE06-D3(BJ)": {"highest_filled": -5.61, "lowest_empty": -3.63}}, "dipole_e_Å": -0.4, "positions_Å": "P1 4.51 1.75 15.97; P3 1.91 4.26 15.56; P4 7.03 4.66 15.57; P5 4.41 7.18 15.97; P73 3.61 3.58 16.82; P74 5.32 5.35 16.82"}]}, "notes_on_the_results": {"doubts": ["With the molecule on it, the slab's own P1–P3 and P4–P5 parted, so the adsorption energy includes that opening."]}, "run_times": ["relaxations with the learned potential PET-MAD and D3(BJ) (74 atoms): 383 s on 8 vCPUs (AMD EPYC).", "r²SCAN+rVV10 relaxation in VASP, with the learned potential PET-MAD choosing the steps, 10 runs (72 to 74 atoms): 628 to 1,618 s each on 32 vCPUs (AMD EPYC).", "r²SCAN+rVV10 single point in VASP, after a rough start in RPBE, 10 runs (72 to 74 atoms): 339 to 2,691 s each on 32 vCPUs (AMD EPYC, Intel Xeon).", "rev-vdW-DF2 single point in VASP, after a rough start in RPBE, 2 runs (72 to 74 atoms): 276 to 314 s each on 32 vCPUs (AMD EPYC, Intel Xeon).", "RPBE single point in VASP, after a rough start in RPBE, 2 runs (72 to 74 atoms): 190 to 285 s each on 32 vCPUs (AMD EPYC).", "HSE06-D3(BJ) single point in VASP, after a rough start in RPBE, 2 runs (72 to 74 atoms): 1,384 to 3,371 s each on 32 vCPUs (AMD EPYC, Intel Xeon).", "r²SCAN+rVV10 relaxation of a molecule in VASP, with the learned potential PET-MAD choosing the steps (2 atoms): 92 s on 8 vCPUs (AMD EPYC).", "r²SCAN+rVV10 single point of a molecule in VASP, after a rough start in RPBE (2 atoms): 86 s on 8 vCPUs (Intel Xeon).", "rev-vdW-DF2 single point of a molecule in VASP, after a rough start in RPBE (2 atoms): 79 s on 8 vCPUs (AMD EPYC).", "RPBE single point of a molecule in VASP, after a rough start in RPBE (2 atoms): 42 s on 8 vCPUs (AMD EPYC).", "HSE06-D3(BJ) single point of a molecule in VASP, after a rough start in RPBE (2 atoms): 26 s on 8 vCPUs (AMD EPYC)."]}